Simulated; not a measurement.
{"formula": "Sc4Ni2ZnGa", "space_group": "R-3m", "property": "electric field gradients and quadrupole couplings", "method": {"name": "r²SCAN", "program": "our DFT code", "known_error": "In our tests on 74 crystals, 83 quadrupole couplings of various elements lay typically 10% from the measured ones, and within 25% four times in five, though small ones can be far off."}, "notes": ["The gradients are for atoms at rest. Vzz is the tensor's principal value of largest size. A coupling is the size of eQVzz/h, for the isotope's tabulated quadrupole moment Q (Stone, IAEA, INDC(NDS)-0833, 2021). A site's number counts its element's sites in the structure's order.", "The gradient at Ni is less sure than the known error says. In our repeats of gradients over 0.3 × 10²¹ V/m² that passed our other checks, our DFT code's and VASP's sizes differed by over a quarter at 17 of 48 sites of Ni and 12 of 44 of Ir, against 4% of all others."], "caution": "Some of these results are doubtful; see the notes after them.", "structure": {"cell": {"a": 4.588, "c": 22.493}, "sites": [["Sc", "6c", 0, 0, 0.1243], ["Sc", "6c", 0, 0, 0.3743], ["Ni", "6c", 0, 0, 0.2495], ["Zn", "3a", 0, 0, 0], ["Ga", "3b", 0, 0, 0.5]], "relaxed_in": "r²SCAN", "starting_structure": "a calculated one from the Alexandria database"}, "values": {"sites": {"Sc1": {"Vzz_1e21_V_per_m2": 0.11, "asymmetry": 0.0, "isotope": "45Sc", "quadrupole_coupling_size_MHz": 0.563, "highest_NQR_line_MHz": 0.121}, "Sc2": {"Vzz_1e21_V_per_m2": -0.18, "asymmetry": 0.0, "isotope": "45Sc", "quadrupole_coupling_size_MHz": 0.954, "highest_NQR_line_MHz": 0.204}, "Ni": {"Vzz_1e21_V_per_m2": -0.04}, "Zn": {"Vzz_1e21_V_per_m2": -0.06, "asymmetry": 0.0, "isotope": "67Zn", "quadrupole_coupling_size_MHz": 0.176, "highest_NQR_line_MHz": 0.053}, "Ga": {"Vzz_1e21_V_per_m2": -0.14, "asymmetry": 0.0, "Vzz_axis": "along c (towards a neighbouring Sc)", "isotope": "69Ga", "quadrupole_coupling_size_MHz": 0.577, "highest_NQR_line_MHz": 0.288}}}, "ground_state": {"method": "r²SCAN", "program": "our DFT code", "energy_above_hull_meV_per_atom": 44, "magnetic_order": "none"}, "notes_on_the_results": {"notes": ["At Ga, a coarser mesh of k-points changes the gradient by 6%.", "By Löwdin's projections, Ga's p orbital along the axis of Vzz holds 1.02 electrons, and the two across it 1.01 each on average. These counts move charge from anions to cations, so they compare only between sites with like neighbours, and to about 0.03 electron. In our tests an imbalance of under 0.2 electron followed the gradient poorly.", "At Sc1, Sc2, Ni and Zn, a coarser mesh of k-points may change the gradient by up to a quarter, or by 0.04 × 10²¹ V/m² where it is small.", "At Ni the asymmetry comes out as 0.00, and 61Ni's coupling and highest NQR line as 0.149 and 0.074 MHz. Only Vzz is given as a value, and it shows only that the gradient is near zero, since in a metal so small a one may be mostly the k-mesh's noise."]}, "run_times": {"this_property": ["Our DFT code, r²SCAN single point with electric field gradients (8 atoms, 2,916 k-points): 16 s on 16 vCPUs (AMD EPYC).", "Our DFT code, r²SCAN single point with electric field gradients (8 atoms, 1,372 k-points): 28 s on 4 vCPUs (AMD EPYC).", "Our DFT code, r²SCAN single point (8 atoms, 864 k-points): 18 s on 4 vCPUs (AMD EPYC).", "Together these used 7.3 vCPU-minutes."]}}